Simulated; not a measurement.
{"formula": "RbNdP4O12", "space_group": "C2/c", "property": "effective masses", "method": {"name": "r²SCAN without spin–orbit coupling or phonons, as the bare bands' conductivity masses, averaged over each edge's carriers at 300 K", "program": "Our DFT code and BoltzTraP2 26.3.1"}, "notes": ["A carrier's mass is the harmonic mean over directions.", "The distance to the next band is the least at one k-point, among the states within 0.1 eV of the edge.", "Real 4f levels, which are left out, can lie within the gap, and then take the place of a band edge.", "The remaining notes are on the crystal's structure and ground state.", "Nd is calculated as trivalent, with its 4f electrons held in the core, so their moment and levels are left out. Its PAW file is pslibrary's, regenerated with an added f projector that was set by agreement with VASP.", "The gap in r²SCAN is usually too narrow, but the 4f levels that are left out, above all Pr's and Tb's, can really lie inside a wide gap, and make the real one narrower still."], "caution": "Some of these results are doubtful; see the notes after them.", "values": {"electron_mass_mₑ": 0.53, "electron_masses_by_direction_mₑ": {"along b": 0.5, "at 17° from [10−1]": 0.53, "along [101]": 0.57}, "electron_density_of_states_mass_mₑ": 0.52, "effective_density_of_conduction_states_at_300_K_per_cm3": 9.5e+18, "conduction_bottom_at": "Γ", "distance_to_the_next_conduction_band_eV": 0.36, "hole_mass_mₑ": 11, "hole_masses_by_direction_mₑ": {"at 4° from c": 4.3, "at 4° from the normal to the bc plane": 38, "along b": 43}, "hole_density_of_states_mass_mₑ": 12, "effective_density_of_valence_states_at_300_K_per_cm3": 1e+21, "valence_top_at": "Γ", "distance_to_the_next_valence_band_eV": 0.0}, "structure": {"cell": {"a": 7.905, "b": 12.802, "c": 10.685, "beta": 110.98}, "sites": [["Rb", "4e", 0, 0.1868, 0.25], ["Nd", "4e", 0, 0.8783, 0.25], ["P", "8f", 0.0388, 0.3339, 0.9922], ["P", "8f", 0.2167, 0.477, 0.441], ["O", "8f", 0.0624, 0.2528, 0.6064], ["O", "8f", 0.0674, 0.4316, 0.9098], ["O", "8f", 0.0977, 0.3753, 0.4376], ["O", "8f", 0.1488, 0.0089, 0.4208], ["O", "8f", 0.2066, 0.3037, 0.1049], ["O", "8f", 0.2234, 0.0318, 0.6749]], "relaxed_in": "r²SCAN", "starting_structure": "a measured one from the Crystallography Open Database"}, "ground_state": {"method": "r²SCAN", "program": "our DFT code", "energy_above_hull_meV_per_atom": 0, "magnetic_order_without_4f_moments": "none"}, "notes_on_the_results": {"on_the_method": {"known_error": "We have no test on bands as narrow as its holes', whose masses depend strongly on the functional, and whose real carriers often hop as small polarons."}}, "run_times": {"this_property": ["Our DFT code, r²SCAN single point with band energies, 5 runs (36 atoms, 3×3×3 k-mesh): from 16 s (bands at 42 k-points) to 55 s (bands at 320 k-points) on 16 vCPUs (AMD EPYC), summing to 3.0 min.", "BoltzTraP2, band interpolation and Boltzmann transport (36 atoms, 8 bands, 442 irreducible k-points): 5 s on 4 vCPUs (AMD EPYC).", "Together these used 49 vCPU-minutes."]}}